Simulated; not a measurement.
{"formula": "Ba5Si2As", "space_group": "I4/mcm", "property": "a calculation that gave no result", "of": {"calculation": "magnetocrystalline anisotropy", "settings": {"functional": "r2SCAN", "self-consistent": false}}, "method": {"name": "magnetocrystalline anisotropy, for the crystal as relaxed in r²SCAN", "program": "dft"}, "notes": ["The remaining notes are on the crystal's structure and ground state.", "r²SCAN can give a metal moments that are too large, or that the real one lacks, and can choose the wrong order."], "caution": "The crystal's structure or ground state is in some doubt; see the notes after the results.", "structure": {"cell": {"a": 8.606, "c": 15.913}, "sites": [["Ba", "4c", 0, 0, 0], ["Ba", "16l", 0.1778, 0.6778, 0.1443], ["Si", "8h", 0.3977, 0.8977, 0], ["As", "4a", 0, 0, 0.25]], "relaxed_in": "r²SCAN", "starting_structure": "a calculated one from the Alexandria database"}, "ground_state": {"method": "r²SCAN", "program": "dft", "energy_above_hull_meV_per_atom": 22, "magnetic_order": "ferromagnetic", "kind_of_order_is_decided_in_this_method": false}, "notes_on_the_results": {"notes": ["The anisotropy is not settled, since in r²SCAN the moments shrink to 0.06 μB or less, from 0.06 in the ground state.", "The remaining notes are on the crystal's structure and ground state.", "The magnetic order is undecided, since a rougher run with opposed spins, which are slight within the atomic spheres, ended near or below parallel spins and wasn't followed up."]}, "run_times": {"this_calculation": ["r²SCAN single point with force-theorem magnetic anisotropy, stopped by an error (16 atoms, 32 k-points, spin-polarised): 46 s on 16 vCPUs (AMD EPYC).", "r²SCAN single point (16 atoms, 32 k-points, spin-polarised): 18 s on 4 vCPUs (AMD EPYC).", "r²SCAN single point (16 atoms, 75 k-points, spin-polarised): 12 s on 16 vCPUs (AMD EPYC).", "Together these used 17 vCPU-minutes."]}}